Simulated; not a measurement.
{"formula": "NaI", "space_group": "Fm-3m", "property": "the electronic permittivity and Born charges in a chosen functional, on the same structure", "method": {"name": "the electrons' response, starting from the crystal as relaxed in r²SCAN+rVV10", "program": "our DFT code", "settings": {"functional": "r2scan"}, "run_in": "r²SCAN", "as_run": ["Our DFT code calculated the response to a field by perturbation theory in r²SCAN, on the structure from r²SCAN+rVV10."], "by_quantity": ["birefringence: r²SCAN, on the structure from r²SCAN+rVV10, of the electrons alone, at long wavelengths; in size", "electronic permittivity: r²SCAN, on the structure from r²SCAN+rVV10", "refractive index: r²SCAN, on the structure from r²SCAN+rVV10, of the electrons alone, at long wavelengths"], "in_general": "Perturbation theory in the chosen functional, with no U, gives the electrons' response to a uniform field, with local fields and exchange and correlation. The structure and magnetic order stay the ground state's, so a difference between functionals is the electrons' alone. Against about 20 crystals' measurements, the mean permittivity in PBEsol was typically 10% high, in r²SCAN 4% high and in HSE06 2% off, more at narrow gaps. Our DFT code, or in a repeat VASP, gives the permittivity and the Born charges, and our own scripts impose the crystal's symmetry and the charges' sum rule, and take square roots for the indices."}, "notes": ["Our DFT code calculated the response to a field by perturbation theory in r²SCAN, on the structure from r²SCAN+rVV10."], "structure": {"cell": {"a": 6.397}, "sites": [["Na", "4a", 0, 0, 0], ["I", "4b", 0.5, 0.5, 0.5]], "relaxed_in": "r²SCAN+rVV10", "starting_structure": "a measured one from the Crystallography Open Database"}, "values": {"electronic_permittivity_in_r²SCAN": 3.21, "refractive_index_in_r²SCAN": 1.791, "birefringence_in_r²SCAN": 0}, "notes_on_the_results": {"notes": ["Electronic permittivity ε∞, with the ions held: 3.21. Well below the gap and above the vibrations, the mean gives a refractive index of 1.791.", "Born charges in e, as means over directions: Na +1.16, I −1.16."]}, "run_times": {"this_calculation": ["Our DFT code, r²SCAN single point (2 atoms, 5×5×5 k-mesh): 1 s on 4 vCPUs (Intel Xeon).", "Our DFT code, r²SCAN DFPT permittivity and Born charges with their ground state (2 atoms, 5×5×5 k-mesh, 6×6×6 k-mesh for the field's response in a reduced basis): 15 s on 4 vCPUs (Intel Xeon).", "Together these used 64 vCPU-seconds."]}}